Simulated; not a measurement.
{"formula": "TlPt2Se3", "space_group": "P-3m1", "property": "point defect", "of": {"defect": "interstitial H"}, "method": {"name": "DD-RSH-CAM supercell at one k-point, with the atoms held where r²SCAN left them after a search in PBEsol, and corrected for its size", "program": "VASP 6.6.1, with our DFT code for the band gap and the permittivities, and pydefect 0.10.1 for the correction", "known_error": "Hydrogen's levels were 0.13 eV from measured ones on average in eight semiconductors."}, "notes": ["Charges from +1 to −1 were calculated, in a supercell of 48 atoms whose images lie 9.6 Å apart. There, at one mean-value k-point, away from Γ, VASP relaxed twelve defect structures with PBEsol, and then, with r²SCAN, the best at each charge that the defect held. A relaxation stops, often at its first step in the second functional, once it is predicted to gain under 4 meV more in the first or 8 meV in the second, and that gain is counted. One that runs out of steps may have up to 50 meV left. The size correction (after Kumagai and Oba) uses a static permittivity of 18 to 20 by axis.", "This method can miss carriers that trap themselves on low-spin Co in its oxides, so it may miss one on Pt here, and a shallow level may in truth be deep.", "Only its likeliest places were calculated, so a lower one may have been missed. Only the nearest neighbours are listed, so longer bonds may be left out.", "A shallow level's depth isn't the hybrid's own, since the model takes its mass and permittivity from the study in r²SCAN."], "caution": "The crystal's structure or ground state is in some doubt; see the notes after the results.", "structure": {"cell": {"a": 7.465, "c": 6.019}, "sites": [["Tl", "2d", "1/3", "2/3", 0.3448], ["Pt", "1a", 0, 0, 0], ["Pt", "3e", 0.5, 0, 0], ["Se", "6i", 0.1695, 0.8305, 0.7916]], "relaxed_in": "r²SCAN", "starting_structure": "a calculated one from the Materials Project"}, "values": {"host_band_gap_eV": 0.92, "stable_charges": [1, 0], "transition_levels": [{"charges": "+1/0", "above_valence_band_eV": 0.91, "below_conduction_band_eV": 0.01, "kind": "shallow donor"}]}, "ground_state": {"method": "r²SCAN", "program": "our DFT code", "energy_above_hull_meV_per_atom": 0, "magnetic_order": "none"}, "notes_on_the_results": {"notes": ["VASP then ran DD-RSH-CAM on three of the defect's structures and on the perfect cell, with the atoms held. Those are the states that were stable in r²SCAN or might become so, and the hybrid hasn't tested any other charge. The valence-band top is the perfect cell's highest level, moved by r²SCAN's step from its k-point to the true top, and the gap of 0.9 eV is DD-RSH-CAM's by our DFT code. These values leave out spin–orbit coupling, which narrows the ground state's gap by 0.03 eV. DD-RSH-CAM's share of exact exchange falls from 100% at short range to 6% at long range, which is the inverse of the crystal's electronic permittivity, and is half way between at 0.4 Å. Where a band edge is made of d levels whose shell isn't full, DD-RSH-CAM's gap can be far too wide: by 1 to 3 eV in the monoxides from MnO to NiO (Liu et al., 2020, J. Phys.: Condens. Matter 32, 015502). In our tests it is 0.7 eV too wide in TiO₂, whose shell is empty, and in LiCoO₂, whose cobalt has no moment, it is 6.5 eV where HSE06 gives 4.2.", "As the Fermi level rises through the gap, the defect's charge goes from +1 to 0. (+1/0) is shallow: no deeper state of its electron was found, and a hydrogen-like model with a calculated band mass of 0.29 free-electron masses binds it by roughly 0.01 eV. No negative state was found to be stable in the gap (though the crossing (+1/−1) lies only 0.02 eV inside the conduction band).", "Counting from the valence-band top, the study from r²SCAN's energies, in HSE06's gap of 1.0 eV, has (+1/0) at 0.65 eV. That puts (+1/0) 0.34 eV below HSE06's conduction-band bottom.", "At a charge of +1, it has 1 Se at 1.48 Å.", "The remaining notes are on the crystal's structure and ground state.", "Without spin–orbit coupling, a narrow gap in r²SCAN of a compound of Sb, Te, Hg or Tl can be too wide as well as too narrow."]}, "run_times": {"this_property": ["Our DFT code, r²SCAN DFPT permittivity and Born charges with their ground state (12 atoms, 5×5×5 k-mesh, 175-point k-mesh for the density and further k-points of its own for the field's response): 1.8 min on 16 vCPUs (AMD EPYC).", "Our DFT code, RPA@r²SCAN dielectric matrix at one q-point with its ground state (12 atoms, 9 k-points, 1,212 empty bands, 150 eV screening cutoff): 39 s on 16 vCPUs (AMD EPYC).", "Our DFT code, DD-RSH-CAM single point, 2 runs (12 atoms, 80 k-points): 82 to 87 s each on 16 vCPUs (AMD EPYC).", "Our DFT code, DD-RSH-CAM's screened stand-in single point with band energies (12 atoms, 80 k-points, bands at 7 k-points): 4.4 min on 16 vCPUs (AMD EPYC).", "Our DFT code, r²SCAN single point, 2 runs (12 atoms): 5 s (36 k-points) and 16 s (150 k-points) on 4 vCPUs.", "Our DFT code, HSE06 single point with band energies (12 atoms, 80 k-points, bands at 7 k-points): 3.2 min on 16 vCPUs (AMD EPYC).", "Our DFT code, HSE06 single point (12 atoms, 80 k-points): 78 s on 16 vCPUs (AMD EPYC).", "Our DFT code, r²SCAN single point with band energies (12 atoms, 80 k-points, bands at 4 k-points): 11 s on 4 vCPUs (AMD EPYC).", "Our DFT code, r²SCAN DFPT Γ-point phonons, permittivity and Born charges with their ground state (12 atoms, 5×5×5 k-mesh, 175-point k-mesh for the density and further k-points of its own for the field's response): 99 s on 16 vCPUs (AMD EPYC).", "pydefect, finite-size charge corrections, 14 runs: 2 to 3 s each on 4 vCPUs, summing to 33 s.", "Its runs, timed or not, include those on the perfect crystal, and the semilocal search for the defect's structures."]}}